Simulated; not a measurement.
{"formula": "Cu2CdSnTe3S", "space_group": "Cm", "property": "point defect", "of": {"defect": "In on Cd's site"}, "method": {"name": "HSE06 supercell at one k-point, with the atoms held where r²SCAN+rVV10 left them after a search in PBEsol, and corrected for its size", "program": "VASP 6.6.1, with our DFT code for the band gap and the permittivities, and pydefect 0.10.1 for the correction"}, "notes": ["Charges from +1 to −1 were calculated, in a supercell of 48 atoms whose images lie 11.3 Å apart. There, at one mean-value k-point, away from Γ, VASP relaxed eleven defect structures with PBEsol, and then, with r²SCAN+rVV10, the best at each charge that the defect held. A relaxation stops, often at its first step in the second functional, once it is predicted to gain under 4 meV more in the first or 8 meV in the second, and that gain is counted. One that runs out of steps may have up to 50 meV left. The size correction (after Kumagai and Oba) uses a static permittivity of 12.5 to 14.3 by axis, from our DFT code's perturbation theory with r²SCAN. That functional gives this crystal a direct gap of only 0.22 eV, so the permittivity is a rough one, from a coarse k-mesh that avoids the points of high symmetry.", "Only the nearest neighbours are listed, so longer bonds may be left out.", "A shallow level's depth isn't the hybrid's own, since the model takes its mass and permittivity from the study in r²SCAN.", "The remaining notes are on the crystal's structure and ground state.", "The ground state's two gaps alone don't show whether spin–orbit coupling has inverted the bands.", "r²SCAN+rVV10 puts Cu's and Ag's filled d levels too high, so such a compound's gap is typically 0.6 to 1.1 eV too narrow, and can close."], "caution": "Some of these results are doubtful; see the notes after them.", "structure": {"cell": {"a": 8.544, "b": 8.569, "c": 7.3, "beta": 125.2}, "sites": [["Cu", "4b", 0, 0.2241, 0], ["Cd", "2a", 0.4687, 0, 0.4588], ["Sn", "2a", 0.0053, 0, 0.4693], ["Te", "2a", 0.6062, 0, 0.1873], ["Te", "4b", 0.1336, 0.25, 0.763], ["S", "2a", 0.101, 0, 0.2046]], "relaxed_in": "r²SCAN+rVV10", "starting_structure": "a calculated one from the Open Quantum Materials Database"}, "values": {"host_band_gap_eV": 0.73, "stable_charges": [1, 0], "transition_levels": [{"charges": "+1/0", "above_valence_band_eV": 0.71, "below_conduction_band_eV": 0.02, "kind": "shallow donor"}]}, "ground_state": {"method": "r²SCAN+rVV10", "program": "our DFT code", "energy_above_hull_meV_per_atom": 32, "magnetic_order": "none"}, "notes_on_the_results": {"notes": ["VASP then ran HSE06 on two of the defect's structures and on the perfect cell, with the atoms held. Those are the states that were stable in r²SCAN or might become so, and the hybrid hasn't tested any other charge. The valence-band top is the perfect cell's highest level, moved by r²SCAN's step from its k-point to the true top, and the gap of 0.7 eV is HSE06's by our DFT code. These values leave out spin–orbit coupling, which narrows the ground state's gap by 0.08 eV.", "As the Fermi level rises through the gap, the defect's charge goes from +1 to 0. (+1/0) is shallow: no deeper state of its electron was found, and a hydrogen-like model with a calculated band mass of 0.23 free-electron masses binds it by roughly 0.017 eV. No negative state was found to be stable in the gap.", "Counting from the valence-band top, the study from r²SCAN+rVV10's energies, in the same gap, has (+1/0) shallow, about 0.017 eV from the conduction-band bottom by a hydrogen-like model.", "At a charge of +1, it has 1 S at 2.56 Å and 3 Te at 2.79 to 2.82 Å, where Cd had 1 S at 2.57 Å and 3 Te at 2.82 Å.", "In HSE06 some of the charge is in a band at a charge of 0, so that state is left out.", "At a charge of −1 the extra electrons spread widely from each of the search's usual starting structures that settled in PBEsol, whose conduction band lies too low. So four distorted starting structures were relaxed again at a k-point where that band lies 0.25 eV higher. The lowest structure that kept those electrons localised was relaxed in r²SCAN+rVV10 at the usual k-point, and kept them there too.", "These further numbers aren't settled. A state at a charge of 0 isn't counted, since some of the charge is in a band. If it is counted, then by HSE06's own states, at +1 and 0, (+1/0) lies 0.42 eV inside the conduction band. The energy of so spread an electron depends on the cell. At its one k-point, the perfect crystal's lowest empty level lies 0.70 eV above the conduction-band bottom, and the electron gains up to 0.10 eV by exchange with itself."], "on_the_method": {"known_error": "Twenty donors' levels were 0.13 eV from measured ones on average, but the eight deeper than 0.1 eV were 0.3 off and the worst 1.2."}}, "run_times": {"this_property": ["Our DFT code, r²SCAN single point, 2 runs (8 atoms): 8 s (45 k-points) and 16 s (180 k-points) on 4 vCPUs (AMD EPYC).", "Our DFT code, r²SCAN single point with band energies (8 atoms, 5×5×5 k-mesh, bands at 172 k-points): 20 s on 16 vCPUs (AMD EPYC).", "Our DFT code, r²SCAN single point with band energies, 2 runs (8 atoms, 5×5×5 k-mesh): 13 s (bands at 10 k-points) and 15 s (bands at 15 k-points) on 4 vCPUs (AMD EPYC).", "Our DFT code, HSE06 single point with band energies, 2 runs (8 atoms, 75 k-points): 96 s (bands at 5 k-points) and 2.2 min (bands at 3 k-points) on 16 vCPUs.", "Our DFT code, HSE06 single point (8 atoms, 75 k-points): 1.9 min on 16 vCPUs (Intel Xeon).", "Our DFT code, r²SCAN single point with band energies (8 atoms, 100 k-points, bands at 4 k-points): 23 s on 4 vCPUs (Intel Xeon 6975P-C).", "Our DFT code, r²SCAN DFPT permittivity and Born charges with their ground state (8 atoms, 45 k-points): 7.6 min on 4 vCPUs (AMD EPYC 9R45).", "Our DFT code, r²SCAN DFPT Γ-point phonons with their ground state (8 atoms, 45 k-points): 41 min on 4 vCPUs (Intel Xeon 6975P-C).", "pydefect, finite-size charge corrections, 12 runs: 2 to 3 s each on 4 vCPUs (AMD EPYC), summing to 26 s.", "Its runs, timed or not, include those on the perfect crystal, and the semilocal search for the defect's structures."]}}